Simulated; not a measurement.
{"formula": "YVS3", "space_group": "Pnma", "property": "band gap", "method": {"name": "HSE06, without phonons or spin–orbit coupling", "program": "dft", "known_error": "In our tests on 44 magnetic insulators of 3d metals, HSE06 missed the measured gap, mostly an edge of absorption, by 0.7 eV on average, and was usually too wide."}, "notes": ["HSE06 can open a false gap in a magnetic chalcogenide, pnictide or intermetallic compound of V, Cr, Fe, Co or Ni that is really a metal, or make a real gap far too wide: in one of our tests three times the measured one.", "The remaining notes are on the crystal's structure and ground state.", "r²SCAN can choose the wrong magnetic order, or give one to a crystal that really has none."], "caution": "The crystal's structure or ground state is in some doubt; see the notes after the results.", "values": {"band_gap_eV": 1.11, "gap_type": "direct", "valence_top_at": "Γ", "conduction_bottom_at": "Γ", "least_direct_gap_eV": 1.11}, "structure": {"cell": {"a": 6.804, "b": 9.085, "c": 6.239}, "sites": [["Y", "4c", 0.1023, 0.25, 0.4586], ["V", "4a", 0, 0, 0], ["S", "4c", 0.4697, 0.25, 0.6301], ["S", "8d", 0.1868, 0.56, 0.6747]], "relaxed_in": "r²SCAN", "starting_structure": "a calculated one from the Alexandria database"}, "ground_state": {"method": "r²SCAN", "program": "dft", "energy_above_hull_meV_per_atom": 31, "band_gap_eV": 0.18, "magnetic_order": "ferromagnetic"}, "notes_on_the_results": {"notes": ["Both edges belong to the majority spin.", "The remaining notes are on the crystal's structure and ground state.", "Calculated moments can open a gap as narrow as this crystal's in one that is really a metal, as r²SCAN's do in TaSe₂, though a real gap may also be wider."]}, "run_times": {"this_property": ["HSE06 single point with band energies (20 atoms, 24 k-points, bands at 6 k-points, spin-polarised): 82 s on 16 vCPUs (AMD EPYC)."]}}